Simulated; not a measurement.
{"formula": "NaCl", "space_group": "Fm-3m", "property": "relaxed structure and ground state", "method": {"name": "PBE", "program": "VASP 6.6.1", "in_general": "The crystal is relaxed with density functional theory in VASP, a plane-wave PAW code, using PBE, a GGA functional, with spin. DFT starts from a learned potential's guess (PET-MAD or PET-OMat) where that lies near the starting structure, and from the starting structure too where the guess goes far. A few collinear magnetic orders are tried wherever a moment survives, and the relaxation keeps the starting symmetry unless such an order lowers it. All this is at 0 K, for perfectly ordered crystals, without zero-point energy, spin–orbit coupling, a Hubbard U or long-range dispersion forces. VASP gives the energies, forces and stresses, and our own optimiser moves the atoms and the cell, with the stress corrected for the finite cutoff."}, "structure": {"cell": {"a": 5.693}, "sites": [["Na", "4a", 0, 0, 0], ["Cl", "4b", 0.5, 0.5, 0.5]], "relaxed_in": "PBE", "starting_structure": "a measured one from the Crystallography Open Database", "before_relaxation": {"space_group": "Fm-3m", "cell": {"a": 5.639}, "sites": [["Na", "4a", 0, 0, 0], ["Cl", "4b", 0.5, 0.5, 0.5]]}}, "values": {"volume_Å3_per_atom": 23.06, "density_g_per_cm3": 2.1, "formation_energy_eV_per_atom": -1.841, "band_gap_eV": 5.0, "least_direct_gap_eV": 5.0, "magnetic_order": "none"}, "measured": ["Measured at 295 K: a = 5.639 Å (Jürgens et al., Inorganic Chemistry, 2000; COD 4300180). The relaxed volume is 2.9% larger."], "notes_on_the_results": {"notes": ["Relaxed NaCl: space group Fm-3m, 2 atoms in the primitive cell, 23.06 Å³ per atom, 2.10 g/cm³", "Neighbours: Na has 6 Cl at 2.85 Å [NaCl₆ octahedron]. Cl has 6 Na at 2.85 Å.", "Formation energy: −1.841 eV per atom, from bcc Na (space group Im-3m) and Cl₂ molecules.", "Magnetism: no moments survive from a start with parallel spins.", "Band gap (PBE): 5.00 eV, direct, at Γ."]}, "run_times": {"this_calculation": ["VASP, PBE single point, 2 runs (2 atoms): 4 s (432 k-points) and 6 s (5×5×5 k-mesh, spin-polarised, light settings) on 16 vCPUs (AMD EPYC).", "The learned potential PET-OMat, finite-difference Hessian to precondition DFT's relaxation (2 atoms): 16 s on 4 vCPUs (AMD EPYC).", "VASP, PBE relaxation (2 atoms, 5×5×5 k-mesh, 3 steps): 5 s on 16 vCPUs (AMD EPYC).", "VASP, PBE single point with band energies (2 atoms, 6×6×6 k-mesh, bands at 53 k-points): 19 s on 16 vCPUs (AMD EPYC).", "Together these used 10 vCPU-minutes."]}}